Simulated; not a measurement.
{"material": "amorphous SiO₂/largely crystalline HfO₂ with an oxide layer of 50% Cs and 50% Tl", "family": "dipole layers between amorphous silica and largely crystalline hafnia", "design": {"dopant": "Tl", "codopant": "Cs", "share": 50}, "added_cations_1e14_per_cm2": {"Cs": 3.63, "Tl": 3.63}, "method": "Learned potentials made this structure. NEP89 quenched the two films, and PET-MAD relaxed them, and then, with every mass set to 25 u, melted the middle of the stack at 5000 K, held it at 3200 K for 4.5 ps, cooled it to 1400 K in 9 ps and then to 100 K, and relaxed it. r²SCAN at 500 eV (PAW, Γ point, dipole correction) then relaxed it for up to 12 steps, towards 0.12 eV/Å. Atoms tagged 0 stayed where the potentials put them, and those tagged 2 moved as one body. The undoped stacks' and crystalline oxides' values were calculated beforehand in the DFT code, with the same PAW files. A threshold shift is the vacuum step of a blank, which is the same stack with a layer of HfO₂, less this stack's.", "check_against_measurements": "This method missed its check: for six elements, differences between mean shifts were 0.32 V off, where 0.25 was allowed and predicting no change gives 0.44. That supports a large change's direction, and not its size. The other quantities are unchecked. No measured shift was compared for Cs. No measured shift was compared for Tl.", "limits": "There is no silicon channel, gate metal or fixed charge, and the layer was put at the interface by hand. The potentials have no explicit long-range electrostatics. PET-MAD's energies favour large dipoles more than r²SCAN's do, so it probably exaggerates differences between layers. The slab's free faces can set its gap. The melt's height is fixed by an assumed volume for each oxide, which the added thickness mostly repeats.", "note": "This is one small glass. Its step scatters from glass to glass by 0.6 to 1.2 V, depending on the layer, so only the mean of many is a prediction. A state's shares are as the DFT code divides it among the atoms, and another division would give other shares.", "zero_of_the_shifts": "The blank only adds HfO₂ to HfO₂, which should shift nothing, yet its vacuum step lies 0.26 ± 0.05 V from that of the stack with no layer, for an unknown cause. So the zero of these shifts is unsure by about that much, and those from the blank were mostly more negative than the measured ones.", "threshold_shift_of_all_cells_V": {"mean": -1.722, "standard_error": 0.103, "cells": 122, "mean_from_the_stack_with_no_layer": -1.457}, "r2SCAN": {"vacuum_step_hafnia_less_silica_eV": -0.806, "slab_gap_eV": 3.279, "highest_filled_state_shares": {"O": 0.62, "Si": 0.02, "Hf": 0.03, "Cs": 0.01, "Tl": 0.32}, "lowest_empty_state_shares": {"O": 0.39, "Si": 0.0, "Hf": 0.61, "Cs": 0.0, "Tl": 0.0}, "threshold_shift_V": -0.834, "largest_force_left_eV_per_angstrom": 0.071, "dopants": {"Cs": {"effective_coordination_number": 5.31, "oxygen_bond_angstrom": 3.107, "share_of_its_oxygens_on_Si": 0.63, "share_of_its_oxygens_on_Hf": 0.42}, "Tl": {"effective_coordination_number": 3.54, "oxygen_bond_angstrom": 2.586, "share_of_its_oxygens_on_Si": 0.43, "share_of_its_oxygens_on_Hf": 0.57}}, "Si_O_Si_bridges": 46, "oxygens_on_one_Si": 4, "O_O_bonds": 0}, "HSE06_on_that_structure": {"vacuum_step_hafnia_less_silica_eV": -0.962, "slab_gap_eV": 3.9}, "structure_from_the_learned_potentials": {"cell_angstrom": [10.5, 10.5, 30.0], "elements": "O O Si O Si O Si O O O O Si O Si O O Si O O O O O O Si O O O O Si O O O Si Si Si O O Si O O Si O Si O O Si Si O O Si O Si Si O Si Si O O O O O O O O O O O Si O O Si Si O O Hf Hf O O O Hf Hf O O O O Hf Hf O Hf O Hf Hf O O O O O O O Hf Hf O O O O O O O O O Hf Hf O O O Hf Hf O O Hf O Hf O O O O Hf O Hf Hf O Hf Hf O O O O O Hf O Hf O O O Cs Tl Cs Tl Tl O O Tl O O Cs Cs", "tags": "000011001110110101010000001100001000010110110011101011110100011001001010111221221112122122212111212211112111122112121222212221112221122212121221111111111111", "positions_angstrom": [[2.664, 7.051, 7.572], [5.564, 3.476, 8.043], [6.219, 0.589, 7.073], [2.446, 10.055, 8.983], [4.083, 4.625, 12.839], [7.035, 10.337, 10.579], [6.163, 3.412, 6.542], [1.375, 8.033, 5.539], [9.884, 0.294, 12.582], [6.609, 6.644, 10.184], [10.341, 8.034, 12.092], [8.824, 4.387, 7.36], [4.797, 5.963, 12.096], [5.318, 2.426, 11.396], [7.292, 1.156, 8.185], [0.467, 5.485, 11.391], [5.41, 6.345, 6.049], [4.004, 7.126, 9.904], [6.736, 7.254, 5.74], [0.381, 9.926, 10.407], [0.376, 8.959, 7.79], [8.032, 5.595, 8.04], [9.531, 3.603, 8.601], [0.558, 3.048, 8.623], [3.46, 4.846, 8.621], [6.916, 9.828, 6.338], [4.955, 0.876, 11.717], [6.657, 2.436, 10.489], [0.179, 8.973, 6.192], [4.008, 6.889, 5.355], [3.392, 2.081, 8.643], [5.607, 4.732, 5.725], [1.142, 3.981, 11.499], [7.649, 8.38, 6.53], [3.836, 6.4, 8.499], [9.908, 4.815, 6.22], [5.872, 1.86, 6.076], [0.418, 9.63, 12.031], [5.21, 6.528, 7.648], [1.207, 7.606, 9.855], [9.384, 1.77, 12.045], [7.77, 8.082, 8.141], [5.222, 7.09, 10.952], [9.158, 6.812, 10.08], [9.162, 8.438, 5.893], [3.307, 0.58, 8.021], [7.862, 6.799, 9.112], [1.752, 9.728, 12.875], [0.143, 2.92, 12.248], [0.934, 4.253, 6.114], [2.571, 4.221, 12.276], [4.21, 3.451, 8.907], [7.542, 1.216, 9.84], [6.518, 9.985, 13.351], [1.129, 9.138, 9.212], [6.017, 10.069, 11.859], [0.987, 2.714, 5.493], [4.36, 3.373, 10.496], [1.383, 4.032, 7.644], [1.86, 5.415, 5.481], [4.829, 0.07, 7.769], [1.274, 3.269, 10.049], [9.035, 1.576, 10.417], [2.594, 0.757, 6.566], [7.766, 3.491, 6.561], [8.197, 2.333, 12.905], [0.278, 0.039, 5.685], [2.464, 6.873, 5.952], [5.329, 8.575, 11.558], [0.528, 1.597, 7.874], [0.081, 6.989, 10.855], [1.073, 1.298, 6.344], [9.992, 3.508, 20.963], [3.978, 4.943, 14.415], [9.21, 5.395, 20.283], [2.448, 8.76, 24.224], [0.977, 8.763, 22.831], [3.847, 2.018, 15.309], [8.948, 8.771, 22.624], [2.45, 1.758, 24.224], [8.744, 8.79, 20.34], [4.654, 8.253, 18.592], [8.224, 7.064, 19.548], [1.302, 0.011, 24.645], [4.825, 3.52, 20.947], [2.449, 5.256, 24.222], [10.365, 3.509, 23.109], [10.47, 8.746, 19.051], [7.702, 5.261, 24.208], [3.747, 7.008, 24.594], [5.112, 7.01, 23.118], [3.431, 1.641, 20.431], [3.746, 0.009, 24.599], [2.257, 3.857, 17.144], [10.281, 10.407, 21.052], [6.781, 6.827, 17.003], [8.948, 1.76, 22.626], [7.266, 2.115, 19.852], [0.98, 5.258, 22.826], [5.11, 0.01, 23.121], [5.888, 3.558, 19.141], [5.621, 3.597, 17.134], [5.012, 0.143, 20.954], [9.966, 2.301, 18.562], [3.694, 8.764, 22.638], [10.44, 5.142, 18.82], [8.459, 0.0, 19.3], [4.79, 5.358, 18.963], [2.604, 7.239, 20.389], [6.224, 8.761, 22.825], [5.113, 3.509, 23.118], [3.596, 5.434, 20.558], [1.943, 1.642, 19.15], [6.226, 1.758, 22.832], [6.646, 8.899, 20.004], [10.367, 7.01, 23.107], [4.357, 8.71, 20.439], [8.999, 7.013, 24.576], [6.556, 0.008, 24.643], [7.701, 8.761, 24.21], [8.952, 5.262, 22.623], [6.265, 6.919, 18.773], [1.302, 3.51, 24.645], [8.997, 0.013, 24.587], [3.698, 1.757, 22.638], [10.247, 7.163, 21.069], [1.21, 8.683, 20.525], [4.76, 1.726, 18.956], [7.704, 1.759, 24.214], [10.364, 0.013, 23.111], [3.746, 3.506, 24.594], [6.431, 0.304, 19.177], [9.206, 1.708, 20.289], [6.226, 5.261, 22.824], [6.557, 3.514, 24.639], [1.304, 7.007, 24.64], [5.104, 6.905, 21.061], [8.997, 3.512, 24.58], [3.942, 3.724, 16.101], [3.698, 5.256, 22.638], [1.137, 3.504, 18.747], [0.98, 1.761, 22.829], [6.558, 7.012, 24.638], [6.282, 0.054, 17.301], [8.147, 8.911, 15.64], [6.599, 1.554, 14.725], [7.952, 5.044, 12.521], [3.954, 0.086, 16.967], [0.528, 0.195, 17.591], [2.687, 10.002, 20.311], [5.201, 3.388, 12.729], [1.608, 1.257, 14.321], [7.456, 4.764, 19.428], [2.364, 3.89, 20.291], [8.496, 4.482, 16.541], [3.816, 8.151, 14.265]]}, "structure_after_r2SCAN": {"cell_angstrom": [10.5, 10.5, 30.0], "elements": "O O Si O Si O Si O O O O Si O Si O O Si O O O O O O Si O O O O Si O O O Si Si Si O O Si O O Si O Si O O Si Si O O Si O Si Si O Si Si O O O O O O O O O O O Si O O Si Si O O Hf Hf O O O Hf Hf O O O O Hf Hf O Hf O Hf Hf O O O O O O O Hf Hf O O O O O O O O O Hf Hf O O O Hf Hf O O Hf O Hf O O O O Hf O Hf Hf O Hf Hf O O O O O Hf O Hf O O O Cs Tl Cs Tl Tl O O Tl O O Cs Cs", "tags": "000011001110110101010000001100001000010110110011101011110100011001001010111221221112122122212111212211112111122112121222212221112221122212121221111111111111", "positions_angstrom": [[2.664, 7.051, 7.572], [5.564, 3.476, 8.043], [6.219, 0.589, 7.073], [2.446, 10.055, 8.983], [4.114, 4.677, 12.766], [7.067, 10.357, 10.576], [6.163, 3.412, 6.542], [1.375, 8.033, 5.539], [9.945, 0.325, 12.564], [6.615, 6.674, 10.164], [10.325, 8.055, 12.065], [8.824, 4.387, 7.36], [4.818, 6.0, 12.035], [5.377, 2.452, 11.398], [7.292, 1.156, 8.185], [0.488, 5.501, 11.365], [5.41, 6.345, 6.049], [4.014, 7.172, 9.874], [6.736, 7.254, 5.74], [0.321, 9.927, 10.352], [0.376, 8.959, 7.79], [8.032, 5.595, 8.04], [9.531, 3.603, 8.601], [0.558, 3.048, 8.623], [3.46, 4.846, 8.621], [6.916, 9.828, 6.338], [5.021, 0.911, 11.758], [6.691, 2.457, 10.455], [0.179, 8.973, 6.192], [4.008, 6.889, 5.355], [3.392, 2.081, 8.643], [5.607, 4.732, 5.725], [1.164, 4.004, 11.479], [7.649, 8.38, 6.53], [3.836, 6.4, 8.499], [9.908, 4.815, 6.22], [5.872, 1.86, 6.076], [0.432, 9.637, 11.973], [5.21, 6.528, 7.648], [1.224, 7.617, 9.848], [9.422, 1.791, 12.016], [7.77, 8.082, 8.141], [5.231, 7.15, 10.928], [9.179, 6.808, 10.055], [9.162, 8.438, 5.893], [3.307, 0.58, 8.021], [7.871, 6.803, 9.11], [1.829, 9.697, 12.7], [0.175, 2.945, 12.228], [0.934, 4.253, 6.114], [2.605, 4.25, 12.223], [4.21, 3.451, 8.907], [7.576, 1.225, 9.836], [6.628, 9.978, 13.344], [1.129, 9.14, 9.206], [6.071, 10.092, 11.877], [0.987, 2.714, 5.493], [4.385, 3.357, 10.488], [1.383, 4.032, 7.644], [1.86, 5.415, 5.481], [4.829, 0.07, 7.769], [1.291, 3.275, 10.034], [9.078, 1.58, 10.385], [2.594, 0.757, 6.566], [7.766, 3.491, 6.561], [8.215, 2.374, 12.825], [0.278, 0.039, 5.685], [2.464, 6.873, 5.952], [5.357, 8.62, 11.546], [0.528, 1.597, 7.874], [0.092, 7.002, 10.843], [1.073, 1.298, 6.344], [10.031, 3.767, 20.575], [4.003, 5.035, 14.331], [9.243, 5.688, 19.925], [2.451, 9.02, 23.857], [0.981, 9.022, 22.463], [4.079, 2.145, 15.19], [8.952, 9.031, 22.256], [2.453, 2.018, 23.856], [8.762, 9.045, 19.946], [4.654, 8.407, 18.239], [8.316, 7.35, 19.053], [1.306, 0.271, 24.278], [4.86, 3.793, 20.618], [2.452, 5.516, 23.854], [10.369, 3.769, 22.741], [10.523, 9.047, 18.66], [7.706, 5.521, 23.841], [3.75, 7.268, 24.227], [5.115, 7.27, 22.751], [3.415, 1.909, 20.095], [3.749, 0.269, 24.232], [2.322, 3.973, 16.942], [10.274, 10.652, 20.679], [6.731, 7.009, 16.626], [8.952, 2.02, 22.259], [7.296, 2.373, 19.527], [0.984, 5.518, 22.458], [5.113, 0.27, 22.754], [5.95, 3.808, 18.858], [5.828, 3.823, 16.856], [5.04, 0.392, 20.576], [9.927, 2.573, 18.184], [3.698, 9.024, 22.271], [10.476, 5.406, 18.475], [8.456, 0.26, 18.915], [4.791, 5.566, 18.595], [2.613, 7.479, 20.046], [6.228, 9.021, 22.458], [5.116, 3.769, 22.751], [3.606, 5.679, 20.196], [1.818, 1.841, 18.944], [6.23, 2.018, 22.464], [6.664, 9.126, 19.646], [10.371, 7.27, 22.74], [4.376, 8.935, 20.068], [9.003, 7.273, 24.209], [6.559, 0.268, 24.276], [7.705, 9.021, 23.843], [8.956, 5.522, 22.256], [6.308, 7.113, 18.43], [1.305, 3.77, 24.278], [9.001, 0.273, 24.219], [3.702, 2.017, 22.27], [10.239, 7.439, 20.691], [1.233, 8.955, 20.149], [4.724, 2.02, 18.604], [7.707, 2.019, 23.847], [10.367, 0.273, 22.744], [3.75, 3.765, 24.227], [6.43, 0.554, 18.863], [9.234, 1.949, 19.926], [6.23, 5.521, 22.457], [6.56, 3.773, 24.272], [1.308, 7.267, 24.272], [5.126, 7.129, 20.688], [9.0, 3.772, 24.212], [4.054, 3.841, 15.976], [3.702, 5.516, 22.27], [1.123, 3.727, 18.49], [0.984, 2.021, 22.462], [6.561, 7.272, 24.27], [6.182, 0.182, 17.023], [8.416, 9.045, 15.505], [6.701, 1.614, 14.821], [7.948, 5.071, 12.468], [3.807, 0.268, 16.771], [0.503, 0.514, 17.185], [2.73, 10.24, 19.949], [5.25, 3.459, 12.694], [1.921, 1.246, 13.944], [7.445, 5.1, 19.155], [2.416, 4.082, 19.993], [8.623, 4.691, 16.236], [4.566, 8.005, 14.769]]}, "run_times": ["melt and quench of 2 cells with the learned potential PET-MAD, 64 runs (156 atoms): 1,880 to 4,487 s each on 4 vCPUs (AMD EPYC, Intel Xeon).", "r²SCAN relaxation, 124 runs (156 atoms): 123 to 1,184 s each on 16 vCPUs (AMD EPYC, Intel Xeon).", "HSE06 single point, 4 runs (156 atoms): 455 to 1,571 s each on 16 vCPUs (AMD EPYC, Intel Xeon)."]}